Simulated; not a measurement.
{"formula": "Ba2Pd4GaGe3", "space_group": "P-4m2", "property": "plasma frequency and Fermi velocity", "method": {"name": "r²SCAN", "program": "The DFT code and BoltzTraP2 26.3.1", "known_error": "In our tests on 28 metals, its plasma frequencies missed the measured ones by 13% in the median and were mostly too high, most of all in the magnets Fe and FeSn, at 1.7 and 2.6 times the measured."}, "notes": ["BoltzTraP2 interpolated the bands from 252 irreducible k-points. The sums over the Fermi surface are at 300 K, without spin–orbit coupling. The plasma frequency is Drude's, unscreened. All electrons are taken to have one mean free path λ, which isn't calculated. Correlations that make electrons heavier are left out."], "structure": {"cell": {"a": 4.502, "c": 10.408}, "sites": [["Ba", "2g", 0, 0.5, 0.2521], ["Pd", "1a", 0, 0, 0], ["Pd", "1b", 0.5, 0.5, 0], ["Pd", "2g", 0, 0.5, 0.6248], ["Ga", "1c", 0.5, 0.5, 0.5], ["Ge", "1d", 0, 0, 0.5], ["Ge", "2g", 0, 0.5, 0.8837]], "relaxed_in": "r²SCAN", "starting_structure": "a calculated one from the Alexandria database"}, "values": {"plasma_frequency_eV": 4.11, "rms_fermi_velocity_1e5_m_per_s": 4.54, "resistivity_times_mean_free_path_1e-16_ohm_m2": 14.4, "lowest_plasma_frequency_eV": 2.99, "highest_plasma_frequency_eV": 4.56, "resistivity_times_mean_free_path_along_best_axis_1e-16_ohm_m2": 11.7, "resistivity_times_mean_free_path_along_worst_axis_1e-16_ohm_m2": 27.5}, "ground_state": {"method": "r²SCAN", "program": "dft", "energy_above_hull_meV_per_atom": 53, "magnetic_order": "none"}, "notes_on_the_results": {"notes": ["The plasma frequency is 4.56 eV in the ab plane and 2.99 along c, with a root mean square of 4.11. On their own k-mesh, these sums have 0.66 states per eV and atom at the Fermi level.", "The resistivity times λ is 11.7 × 10⁻¹⁶ Ω m² in the ab plane and 27.5 along c, with a harmonic mean of 14.4."]}, "run_times": {"this_property": ["r²SCAN single point with band energies (10 atoms, 216 k-points, bands at 50 k-points): 34 s on 4 vCPUs (AMD EPYC).", "r²SCAN single point with band energies, 4 runs (10 atoms, 216 k-points): from 17 s (bands at 105 k-points) to 44 s (bands at 320 k-points) on 16 vCPUs (AMD EPYC), summing to 2.2 min.", "BoltzTraP2, band interpolation and Boltzmann transport, 3 runs (10 atoms, 8 bands): from 5 s (50 irreducible k-points) to 6 s (252 irreducible k-points) on 4 vCPUs (AMD EPYC), summing to 16 s.", "Together these used 38 vCPU-minutes."]}}